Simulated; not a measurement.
{"material": "In(101) on BiOCl(001) (matlockite structure)", "family": "metal films on ceramics with which they would react", "design": {"metal": "In(101)", "substrate": "BiOCl(001)"}, "interface": "In(101) on BiOCl(001) (matlockite structure)", "metal_structure": "body-centred tetragonal", "model": "A clean film on a clean face, at 0 K. It is strained to a common cell with at least six of its atoms to a layer, and never to a smaller one or a multiple of that, even where the two lattices match, so it usually meets the face at many different sites. The work of adhesion is the work to part them, or twice the metal's surface energy if that is less. The contact angle follows from it by the Young–Dupré equation.", "method": "r²SCAN+rVV10 with PAW, in the DFT code. The learned potential PET-MAD searched for the face's reconstruction and the film's placing, and DFT relaxed the lowest that it found, with the ceramic's lower half held and the film's outer layers rigid. There is no dipole correction. Each material's crystal, the ceramic's surface energy and the metal's were calculated once beforehand, and aren't among this design's timed runs. The crystals are from the DFT code, and a surface energy whose method isn't given above is from the DFT code.", "check_against_measurements": {"summary": "This method failed its check. On 45 pairs that would react, changes in the work of adhesion were 1.3 J/m² from those of liquid drops, mostly read at second hand, where 0.45 was allowed and predicting none gives 0.94. Under half of the large changes had the right sign. The drops' works were divided by 0.78, for temperature. A real drop lies on the products of its reaction, while this film lies on the unreacted crystal. The angle was not scored, and the height and any barrier are unchecked.", "properties": {}}, "warnings": ["There is no spin–orbit coupling, which weakens the bonds of metallic bismuth, and lowers the conduction edge of a compound of lead or bismuth."], "work_of_adhesion_J_per_m2": 0.31, "work_to_part_J_per_m2": 0.31, "work_to_part_before_sides_relax_J_per_m2": 0.32, "work_to_part_by_PET_MAD_J_per_m2": 0.17, "given_back_as_sides_relax_J_per_m2": {"film": 0.0, "ceramic": 0.0}, "contact_angle_degrees": 114, "metal_surface_energy_J_per_m2": 0.52, "ceramic_surface_energy_mean_of_both_faces_J_per_m2": 0.21, "first_layer_above_highest_ceramic_atom_angstrom": 3.27, "first_layer_to_nearest_ceramic_atom": {"In–Cl": {"least_angstrom": 3.28, "mean_angstrom": 3.63, "film_atoms": 11, "film_atoms_near_the_least": 4, "near_means_within_angstrom": 0.35}, "In–Bi": {"least_angstrom": 4.74, "mean_angstrom": 4.93, "film_atoms": 11, "film_atoms_near_the_least": 9, "near_means_within_angstrom": 0.35}, "In–O": {"least_angstrom": 5.88, "mean_angstrom": 6.02, "film_atoms": 11, "film_atoms_near_the_least": 11, "near_means_within_angstrom": 0.35}}, "in_the_top_angstrom_of_a_cell_of_the_bare_face": "1 Cl", "area_angstrom2": 105.8, "film_principal_strains": [0.037, -0.024], "angle_as_laid_between_film_shortest_in_plane_bond_and_face_shortest_repeat_degrees": 6.3, "k_mesh": [3, 2, 1], "electron_barrier_with_HSE06_edges_eV": null, "ceramic_HSE06_gap_on_its_mesh_eV": 3.64, "barrier_range_over_the_middle_atoms_eV": null, "barrier_definition": "The bulk's HSE06 conduction edge, lined up on the electrostatic potential at the slab's middle atoms, less the slab's r²SCAN+rVV10 Fermi level. The range is the span of those atoms' line-ups. That span is between single sites of a thin, relaxed slab, and isn't the mean's error. In 173 test designs the innermost atoms alone moved the mean by at most about 0.25 eV.", "crystals": ["BiOCl is indexed in P4/nmm, with a = 3.887 Å, c = 7.375 Å, as DFT relaxed it. It started from the Crystallography Open Database's entry 4509949, which PET-MAD relaxed first."], "structure_relaxed_by_PET_MAD": {"cell_angstrom": [[3.887, 7.774, 0.0], [-11.661, 3.887, 0.0], [0.0, 0.0, 35.05]], "elements": ["Cl", "Cl", "Cl", "Cl", "Cl", "Cl", "Cl", "Bi", "Bi", "Bi", "Bi", "Bi", "Bi", "Bi", "O", "O", "O", "O", "O", "O", "O", "O", "O", "O", "O", "O", "O", "O", "Bi", "Bi", "Bi", "Bi", "Bi", "Bi", "Bi", "Cl", "Cl", "Cl", "Cl", "Cl", "Cl", "Cl", "Cl", "Cl", "Cl", "Cl", "Cl", "Cl", "Cl", "Bi", "Bi", "Bi", "Bi", "Bi", "Bi", "Bi", "O", "O", "O", "O", "O", "O", "O", "O", "O", "O", "O", "O", "O", "O", "Bi", "Bi", "Bi", "Bi", "Bi", "Bi", "Bi", "Cl", "Cl", "Cl", "Cl", "Cl", "Cl", "Cl", "In", "In", "In", "In", "In", "In", "In", "In", "In", "In", "In", "In", "In", "In", "In", "In", "In", "In", "In", "In", "In", "In", "In", "In", "In", "In", "In", "In", "In", "In", "In", "In", "In", "In", "In", "In", "In", "In", "In", "In", "In", "In", "In", "In"], "positions_angstrom": [[-5.833, 3.884, 5.5], [-5.833, 7.771, 5.5], [-1.946, 3.884, 5.5], [-1.946, 7.771, 5.5], [-9.72, 3.884, 5.5], [1.941, 3.884, 5.5], [1.941, 7.771, 5.5], [-7.775, 5.828, 6.869], [-7.775, 9.715, 6.869], [-3.888, 5.828, 6.869], [-3.888, 9.715, 6.869], [-0.002, 1.941, 6.869], [-0.002, 5.828, 6.869], [-3.888, 1.941, 6.869], [-7.775, 3.884, 8.122], [-7.775, 7.771, 8.122], [-3.888, 3.884, 8.122], [-3.888, 7.771, 8.122], [3.885, 7.771, 8.122], [-0.002, 3.884, 8.122], [-0.002, 7.771, 8.122], [-5.832, 5.828, 8.122], [-5.832, 9.715, 8.122], [-1.945, 5.828, 8.122], [-1.945, 9.715, 8.122], [-9.719, 5.828, 8.122], [1.942, 5.828, 8.122], [-1.945, 1.941, 8.122], [-5.833, 3.884, 9.376], [-5.833, 7.771, 9.376], [-1.946, 3.884, 9.376], [-1.946, 7.771, 9.376], [-9.719, 3.884, 9.376], [1.941, 3.884, 9.376], [1.941, 7.771, 9.376], [-7.774, 5.83, 10.712], [-7.774, 9.717, 10.712], [-3.887, 5.83, 10.712], [-3.887, 9.717, 10.712], [0.0, 1.943, 10.712], [0.0, 5.83, 10.712], [-3.887, 1.943, 10.712], [-5.826, 3.886, 13.044], [-5.826, 7.773, 13.042], [-1.942, 3.889, 13.048], [-1.941, 7.774, 13.046], [-9.716, 3.889, 13.042], [1.944, 3.891, 13.042], [1.945, 7.777, 13.046], [-7.774, 5.833, 14.314], [-7.773, 9.723, 14.315], [-3.89, 5.83, 14.322], [-3.889, 9.718, 14.318], [0.001, 1.953, 14.32], [0.001, 5.837, 14.325], [-3.889, 1.945, 14.327], [-7.773, 3.89, 15.611], [-7.77, 7.777, 15.609], [-3.886, 3.887, 15.62], [-3.887, 7.776, 15.614], [3.891, 7.779, 15.611], [0.004, 3.895, 15.618], [0.003, 7.778, 15.624], [-5.831, 5.83, 15.614], [-5.828, 9.72, 15.612], [-1.941, 5.835, 15.619], [-1.944, 9.719, 15.619], [-9.713, 5.837, 15.611], [1.949, 5.836, 15.616], [-1.94, 1.948, 15.619], [-5.836, 3.9, 16.831], [-5.833, 7.782, 16.833], [-1.942, 3.893, 16.83], [-1.952, 7.778, 16.828], [-9.714, 3.889, 16.829], [1.954, 3.887, 16.828], [1.956, 7.778, 16.829], [-7.771, 5.828, 18.316], [-7.747, 9.714, 18.313], [-3.886, 5.818, 18.312], [-3.91, 9.718, 18.318], [0.009, 1.961, 18.312], [0.01, 5.842, 18.326], [-3.875, 1.936, 18.327], [-8.598, 11.441, 21.58], [-8.202, 14.623, 21.441], [-11.319, 13.349, 21.385], [-7.805, 17.85, 21.382], [-10.91, 16.581, 21.456], [-14.034, 15.211, 21.564], [-10.47, 19.776, 21.561], [-13.753, 18.365, 21.475], [-16.97, 16.781, 21.429], [-17.256, 13.68, 21.29], [-5.05, 16.037, 21.562], [-6.057, 17.782, 24.249], [-9.562, 13.222, 24.233], [-12.707, 11.826, 24.265], [-9.194, 16.415, 24.232], [-12.354, 15.005, 24.253], [-15.576, 13.589, 24.189], [-12.014, 18.182, 24.211], [-15.228, 16.77, 24.218], [-18.378, 15.3, 24.207], [-14.845, 19.934, 24.214], [-6.414, 14.583, 24.231], [-4.194, 17.639, 26.851], [-7.728, 13.046, 26.851], [-10.908, 11.632, 26.851], [-7.374, 16.226, 26.851], [-10.555, 14.812, 26.851], [-13.735, 13.399, 26.851], [-10.201, 17.992, 26.851], [-13.382, 16.579, 26.851], [-16.562, 15.166, 26.851], [-13.028, 19.759, 26.851], [-16.208, 18.346, 26.851], [-9.1, 11.526, 29.55], [-8.747, 14.706, 29.55], [-11.927, 13.293, 29.55], [-8.394, 17.886, 29.55], [-11.574, 16.473, 29.55], [-14.754, 15.059, 29.55], [-11.22, 19.653, 29.55], [-14.4, 18.24, 29.55], [-17.581, 16.826, 29.55], [-17.934, 13.646, 29.55], [-5.567, 16.119, 29.55]]}, "structure_relaxed_by_DFT": {"cell_angstrom": [[3.887, 7.774, 0.0], [-11.661, 3.887, 0.0], [0.0, 0.0, 35.05]], "elements": ["Cl", "Cl", "Cl", "Cl", "Cl", "Cl", "Cl", "Bi", "Bi", "Bi", "Bi", "Bi", "Bi", "Bi", "O", "O", "O", "O", "O", "O", "O", "O", "O", "O", "O", "O", "O", "O", "Bi", "Bi", "Bi", "Bi", "Bi", "Bi", "Bi", "Cl", "Cl", "Cl", "Cl", "Cl", "Cl", "Cl", "Cl", "Cl", "Cl", "Cl", "Cl", "Cl", "Cl", "Bi", "Bi", "Bi", "Bi", "Bi", "Bi", "Bi", "O", "O", "O", "O", "O", "O", "O", "O", "O", "O", "O", "O", "O", "O", "Bi", "Bi", "Bi", "Bi", "Bi", "Bi", "Bi", "Cl", "Cl", "Cl", "Cl", "Cl", "Cl", "Cl", "In", "In", "In", "In", "In", "In", "In", "In", "In", "In", "In", "In", "In", "In", "In", "In", "In", "In", "In", "In", "In", "In", "In", "In", "In", "In", "In", "In", "In", "In", "In", "In", "In", "In", "In", "In", "In", "In", "In", "In", "In", "In", "In", "In"], "positions_angstrom": [[-5.833, 3.884, 5.5], [-5.833, 7.771, 5.5], [-1.946, 3.884, 5.5], [-1.946, 7.771, 5.5], [-9.72, 3.884, 5.5], [1.941, 3.884, 5.5], [1.941, 7.771, 5.5], [-7.775, 5.828, 6.869], [-7.775, 9.715, 6.869], [-3.888, 5.828, 6.869], [-3.888, 9.715, 6.869], [-0.002, 1.941, 6.869], [-0.002, 5.828, 6.869], [-3.888, 1.941, 6.869], [-7.775, 3.884, 8.122], [-7.775, 7.771, 8.122], [-3.888, 3.884, 8.122], [-3.888, 7.771, 8.122], [3.885, 7.771, 8.122], [-0.002, 3.884, 8.122], [-0.002, 7.771, 8.122], [-5.832, 5.828, 8.122], [-5.832, 9.715, 8.122], [-1.945, 5.828, 8.122], [-1.945, 9.715, 8.122], [-9.719, 5.828, 8.122], [1.942, 5.828, 8.122], [-1.945, 1.941, 8.122], [-5.833, 3.884, 9.376], [-5.833, 7.771, 9.376], [-1.946, 3.884, 9.376], [-1.946, 7.771, 9.376], [-9.719, 3.884, 9.376], [1.941, 3.884, 9.376], [1.941, 7.771, 9.376], [-7.774, 5.83, 10.712], [-7.774, 9.717, 10.712], [-3.887, 5.83, 10.712], [-3.887, 9.717, 10.712], [0.0, 1.943, 10.712], [0.0, 5.83, 10.712], [-3.887, 1.943, 10.712], [-5.83, 3.886, 12.93], [-5.83, 7.773, 12.93], [-1.943, 3.886, 12.932], [-1.943, 7.773, 12.931], [-9.718, 3.887, 12.93], [1.942, 3.887, 12.93], [1.943, 7.774, 12.931], [-7.774, 5.83, 14.252], [-7.774, 9.717, 14.253], [-3.888, 5.829, 14.253], [-3.887, 9.717, 14.252], [0.001, 1.944, 14.254], [0.0, 5.831, 14.255], [-3.888, 1.942, 14.255], [-7.774, 3.886, 15.513], [-7.774, 7.773, 15.513], [-3.887, 3.886, 15.516], [-3.888, 7.773, 15.513], [3.887, 7.774, 15.514], [-0.0, 3.888, 15.516], [-0.0, 7.774, 15.517], [-5.831, 5.829, 15.514], [-5.83, 9.717, 15.513], [-1.944, 5.83, 15.516], [-1.944, 9.716, 15.516], [-9.716, 5.831, 15.514], [1.944, 5.83, 15.516], [-1.944, 1.943, 15.516], [-5.834, 3.89, 16.753], [-5.831, 7.776, 16.754], [-1.944, 3.887, 16.75], [-1.948, 7.775, 16.751], [-9.715, 3.884, 16.755], [1.947, 3.883, 16.752], [1.947, 7.772, 16.751], [-7.773, 5.828, 18.153], [-7.765, 9.714, 18.151], [-3.893, 5.83, 18.153], [-3.895, 9.717, 18.153], [0.005, 1.945, 18.151], [-0.0, 5.832, 18.156], [-3.889, 1.942, 18.156], [-8.613, 11.444, 21.446], [-8.247, 14.623, 21.439], [-11.424, 13.203, 21.423], [-7.891, 17.797, 21.423], [-11.058, 16.385, 21.433], [-14.231, 14.982, 21.417], [-10.692, 19.57, 21.432], [-13.892, 18.161, 21.4], [-17.092, 16.732, 21.42], [-17.434, 13.56, 21.395], [-5.078, 16.029, 21.435], [-6.045, 17.771, 24.104], [-9.582, 13.178, 24.106], [-12.765, 11.768, 24.111], [-9.23, 16.358, 24.111], [-12.411, 14.95, 24.102], [-15.585, 13.539, 24.082], [-12.053, 18.132, 24.089], [-15.227, 16.717, 24.083], [-18.4, 15.294, 24.096], [-14.868, 19.894, 24.089], [-6.392, 14.59, 24.103], [-4.129, 17.713, 26.625], [-7.663, 13.119, 26.625], [-10.843, 11.706, 26.625], [-7.309, 16.299, 26.625], [-10.489, 14.886, 26.625], [-13.67, 13.472, 26.625], [-10.136, 18.066, 26.625], [-13.316, 16.652, 26.625], [-16.496, 15.239, 26.625], [-12.963, 19.833, 26.625], [-16.143, 18.419, 26.625], [-9.035, 11.599, 29.325], [-8.682, 14.78, 29.325], [-11.862, 13.366, 29.325], [-8.328, 17.96, 29.325], [-11.508, 16.546, 29.325], [-14.688, 15.133, 29.325], [-11.155, 19.726, 29.325], [-14.335, 18.313, 29.325], [-17.515, 16.9, 29.325], [-17.869, 13.719, 29.325], [-5.501, 16.193, 29.325]]}, "notes_on_the_results": {"warnings": ["By PET-MAD's energies of known phases, these two would react, by 0.19 eV an atom. This is their contact before any new phase has grown."], "why_null": "Values of electron_barrier_with_HSE06_edges_eV and barrier_range_over_the_middle_atoms_eV that aren't known to be sound are left out."}, "run_times": ["search of a film's placings with PET-MAD (128 atoms): 80 s on 16 vCPUs (AMD EPYC).", "r²SCAN+rVV10 relaxation of a slab, 5 runs (44 to 128 atoms): 49 to 281 s each on 16 vCPUs (AMD EPYC, Intel Xeon).", "r²SCAN+rVV10 relaxation of a joined cell (128 atoms): 883 s on 16 vCPUs (Intel Xeon).", "r²SCAN+rVV10 relaxation of a bare slab, 2 runs (84 atoms): 69 to 98 s each on 16 vCPUs (AMD EPYC).", "r²SCAN+rVV10 relaxation of a bare film in the DFT code, 2 runs (44 atoms): 57 to 91 s each on 16 vCPUs (AMD EPYC).", "r²SCAN+rVV10 single point of a crystal (6 atoms): 7 s on 16 vCPUs (AMD EPYC).", "HSE06 single point of a crystal (6 atoms): 16 s on 16 vCPUs (AMD EPYC).", "r²SCAN+rVV10 single point of a joined cell (128 atoms): 65 s on 16 vCPUs (AMD EPYC)."]}